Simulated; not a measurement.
{"formula": "YbTe", "space_group": "Fm-3m", "property": "relaxed structure and ground state", "method": {"name": "revPBE", "program": "dft", "in_general": "The crystal is relaxed with density functional theory in a plane-wave PAW code, using revPBE, a GGA functional, with spin. DFT starts from a learned potential's guess (PET-MAD or PET-OMat) where that lies near the starting structure, and from the starting structure too where the guess goes far. A few collinear magnetic orders are tried wherever a moment survives, and the relaxation keeps the starting symmetry unless such an order lowers it. All this is at 0 K, for perfectly ordered crystals, without zero-point energy, spin–orbit coupling, a Hubbard U or long-range dispersion forces."}, "notes": ["Yb's 4f electrons are in the valence. Functionals often place such levels poorly, and we haven't tested revPBE on them."], "structure": {"cell": {"a": 6.383}, "sites": [["Yb", "4a", 0, 0, 0], ["Te", "4b", 0.5, 0.5, 0.5]], "relaxed_in": "revPBE", "starting_structure": "a measured one from the Crystallography Open Database", "before_relaxation": {"space_group": "Fm-3m", "cell": {"a": 6.366}, "sites": [["Yb", "4a", 0, 0, 0], ["Te", "4b", 0.5, 0.5, 0.5]]}}, "values": {"volume_Å3_per_atom": 32.51, "density_g_per_cm3": 7.68, "formation_energy_eV_per_atom": -1.51, "band_gap_eV": 0.0, "magnetic_order": "none"}, "measured": ["Measured at an unlisted temperature: a = 6.366 Å (Colloques Internationaux du Centre National de la Recherche Scientifique 157, 397, 1967; COD 1540129). The relaxed volume is 0.8% larger."], "notes_on_the_results": {"notes": ["Relaxed YbTe: space group Fm-3m, 2 atoms in the primitive cell, 32.51 Å³ per atom, 7.68 g/cm³", "Neighbours: Yb has 6 Te at 3.19 Å [YbTe₆ octahedron]. Te has 6 Yb at 3.19 Å.", "Formation energy: −1.510 eV per atom, from fcc Yb (space group Fm-3m) and trigonal Te (space group P3_121).", "Magnetism: no moments. No lower state came from starting with parallel spins.", "Band gap (revPBE): none, so it is a metal. The density of states at the Fermi level, averaged over about 0.1 eV, is 0.37 per eV per atom."]}, "run_times": {"this_calculation": ["revPBE single point, 4 runs (2 atoms): from 1 s (1,024 k-points, light settings) to 4 s (1,024 k-points, spin-polarised, light settings) on 4 vCPUs (Intel Xeon), summing to 10 s.", "revPBE relaxation, 2 runs (2 atoms): 5 s (11×11×11 k-mesh, 4 steps) and 6 s (15×15×15 k-mesh, 2 steps) on 4 vCPUs (Intel Xeon).", "revPBE single point with band energies (2 atoms, 9×9×9 k-mesh, bands at 132 k-points): 2 s on 4 vCPUs (Intel Xeon).", "Together these used 92 vCPU-seconds."]}}